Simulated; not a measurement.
{"formula": "BaPd2PtAs2", "space_group": "I4/mmm", "property": "orbital make-up of the electronic states", "method": {"name": "r²SCAN, with Löwdin's projections of the states", "program": "our DFT code", "known_error": "In our tests on 61 crystals, our DFT code and VASP agreed within 0.05 eV on a centre and 1 point on a share nine times in ten, but another choice of orbitals often changes a share by 10 to 60% of itself, and typically moves a centre by 0.1 eV, or by 0.3 for an early metal's d and 0.7 for a metal's p."}, "notes": ["Our DFT code projects the states on free atoms' orbitals, made orthogonal by Löwdin's method, and our own script averages over energy, so counts and shares are approximate.", "A shell's centre is the mean energy of the middle 80% of its filled states, over all its element's atoms, and its marks are the means around their 10% and 90% points. Its count includes its share of the bonds, so a formally empty shell has one too.", "Energies are from the Fermi level, and states are counted down to −12 eV, or −17 for Ba 5p, As 4s and As 4p. A shell may have gaps between its marks, so its centre is a mean and needn't be a level. Weight in a distant band can pull a mark far out, and the centre too.", "Densities of states are of both spins, and are converged to about 5%, except beside narrow peaks and in dips. Those at the Fermi level are averaged over about 0.1 eV, so beside a steep edge they take in its tail.", "The rest of the states lies in shells that aren't named, such as most elements' outer s, or in no orbital, as between the atoms. Most metals' empty p shells aren't projected on, so their neighbours' counts and shares take in part of that weight.", "The empty d shell of Ba is projected on for the shares, and not for the counts.", "The d shell of Ba is wide enough to take in part of the neighbours' states, so its weight at the Fermi level can be too high.", "These states are calculated without spin–orbit coupling, which would split Ba 5p and Pt 5d."], "structure": {"cell": {"a": 4.622, "c": 13.083}, "sites": [["Ba", "2a", 0, 0, 0], ["Pd", "4d", 0, 0.5, 0.25], ["Pt", "2b", 0, 0, 0.5], ["As", "4e", 0, 0, 0.3203]], "relaxed_in": "r²SCAN", "starting_structure": "a calculated one from the Alexandria database"}, "values": {"filled_shells": {"Ba 5p": {"electrons_per_atom": 6.0, "centre_eV": -13.81, "lower_mark_eV": -13.9, "upper_mark_eV": -13.6}, "Pd 4d": {"electrons_per_atom": 9.2, "centre_eV": -3.42, "lower_mark_eV": -5.3, "upper_mark_eV": -1.7}, "Pt 5d": {"electrons_per_atom": 9.1, "centre_eV": -3.04, "lower_mark_eV": -4.8, "upper_mark_eV": -2.3}, "As 4s": {"electrons_per_atom": 1.6, "centre_eV": -11.94, "lower_mark_eV": -12.6, "upper_mark_eV": -6.7}, "As 4p": {"electrons_per_atom": 3.7, "centre_eV": -4.07, "lower_mark_eV": -6.1, "upper_mark_eV": -0.8}}, "states_at_the_fermi_level_per_eV_per_atom": 0.41, "mean_states_per_eV_per_atom_in_ranges_from_the_fermi_level": {"−1.5 to 0 eV": 0.42, "−0.3 to 0 eV": 0.46, "0 to 0.3 eV": 0.36, "0 to 1.5 eV": 0.39}, "shares_at_the_fermi_level_percent": {"As 4p": 36, "Pd 4d": 26, "Ba 5d": 12, "Pt 5d": 6, "As 4s": 6, "the rest": 13}, "states_at_the_fermi_level_per_eV_per_atom_of_its_element": {"Ba 5d": 0.3, "Pd 4d": 0.33, "Pt 5d": 0.16, "As 4s": 0.072, "As 4p": 0.45}}, "ground_state": {"method": "r²SCAN", "program": "our DFT code", "energy_above_hull_meV_per_atom": 84, "magnetic_order": "none"}, "notes_on_the_results": {"notes": ["Within 1.5 eV of the Fermi level the density of states, per eV and atom and averaged over about 0.1 eV, is highest (0.54) at −1.35 eV. Within 1.5 eV of the Fermi level it is lowest (0.31) at −0.85 eV."]}, "run_times": {"this_property": ["Our DFT code, r²SCAN single point with density of states, 2 runs (6 atoms, 8×8×8 k-mesh, 15×15×15 k-mesh for the density of states): 12 to 15 s each on 16 vCPUs (AMD EPYC).", "Of these, the runs added for the analysis of the shells (methods run: r²SCAN) used 3.2 vCPU-minutes.", "Of these, the runs added for the analysis of the Fermi level (methods run: r²SCAN) used 4.0 vCPU-minutes.", "A calculation may also rest on runs that weren't added for it."]}}